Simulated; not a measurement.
{"formula": "C20H28Cd3N2O20", "space_group": "P-1", "property": "electric field gradients and quadrupole couplings", "method": {"name": "r²SCAN+rVV10", "program": "dft", "known_error": "In our tests on 74 crystals, 83 quadrupole couplings of various elements lay typically 10% from the measured ones, and within 25% four times in five, though small ones can be far off."}, "notes": ["The gradients are for atoms at rest. Vzz is the tensor's principal value of largest size. A coupling is the size of eQVzz/h, for the isotope's tabulated quadrupole moment Q (Stone, IAEA, INDC(NDS)-0833, 2021). A site's number counts its element's sites in the structure's order.", "Our tests had no ²H, and no ¹⁴N in a molecule. Where water or a CH₃, NH₃ or NH₄ group turns, a measured coupling is an average, and can be far smaller.", "The remaining notes are on the crystal's structure and ground state.", "The gap in r²SCAN+rVV10 is typically 20 to 30% too narrow, by our tests."], "caution": "Some of these results are doubtful; see the notes after them.", "structure": {"cell": {"a": 7.594, "b": 8.838, "c": 11.295, "alpha": 67.97, "beta": 77.44, "gamma": 72.35}, "sites": [["N", "2i", 0.439, 0.4145, 0.7488], ["H", "2i", 0.0286, 0.7112, 0.4455], ["H", "2i", 0.0225, 0.6746, 0.7032], ["H", "2i", 0.0426, 0.9261, 0.2571], ["H", "2i", 0.0536, 0.1093, 0.1895], ["H", "2i", 0.0469, 0.134, 0.3698], ["H", "2i", 0.1406, 0.1245, 0.5542], ["H", "2i", 0.2065, 0.6055, 0.8771], ["H", "2i", 0.2687, 0.654, 0.2485], ["H", "2i", 0.3451, 0.9789, 0.4125], ["H", "2i", 0.3177, 0.2655, 0.2551], ["H", "2i", 0.2198, 0.8827, 0.532], ["H", "2i", 0.3477, 0.759, 0.3239], ["H", "2i", 0.392, 0.5408, 0.7033], ["H", "2i", 0.3855, 0.8652, 0.0761], ["Cd", "1a", 0, 0, 0], ["Cd", "2i", 0.2366, 0.3023, 0.683], ["C", "2i", 0.1031, 0.5755, 0.1206], ["C", "2i", 0.2442, 0.4462, 0.0711], ["C", "2i", 0.2809, 0.4857, 0.9381], ["C", "2i", 0.3314, 0.5082, 0.4381], ["C", "2i", 0.342, 0.2953, 0.1516], ["C", "2i", 0.3707, 0.6386, 0.3099], ["C", "2i", 0.4122, 0.3742, 0.8841], ["C", "2i", 0.4152, 0.9771, 0.8206], ["C", "2i", 0.4779, 0.1857, 0.0971], ["C", "2i", 0.4881, 0.776, 0.0361], ["O", "2i", 0.0214, 0.5292, 0.2344], ["O", "2i", 0.0508, 0.7838, 0.6817], ["O", "2i", 0.065, 0.1941, 0.6073], ["O", "2i", 0.0975, 0.9998, 0.177], ["O", "2i", 0.0762, 0.7236, 0.0445], ["O", "2i", 0.184, 0.5516, 0.5088], ["O", "2i", 0.2262, 0.9919, 0.4679], ["O", "2i", 0.2698, 0.0593, 0.8717], ["O", "2i", 0.4401, 0.3657, 0.4707], ["O", "2i", 0.4697, 0.0378, 0.7031]], "relaxed_in": "r²SCAN+rVV10", "starting_structure": "a measured one from the Crystallography Open Database"}, "values": {"sites": {"N": {"Vzz_1e21_V_per_m2": -7.79, "asymmetry": 0.31, "Vzz_axis": "at 68° to the line to its nearest atom, an H", "isotope": "14N", "quadrupole_coupling_size_MHz": 3.85, "highest_NQR_line_MHz": 3.18}, "H1": {"Vzz_1e21_V_per_m2": 2.49, "asymmetry": 0.14, "isotope": "2H", "quadrupole_coupling_size_MHz": 0.172, "highest_NQR_line_MHz": 0.135}, "H2": {"Vzz_1e21_V_per_m2": 3.37, "asymmetry": 0.13, "isotope": "2H", "quadrupole_coupling_size_MHz": 0.233, "highest_NQR_line_MHz": 0.182}, "H3": {"Vzz_1e21_V_per_m2": 3.1, "asymmetry": 0.14, "isotope": "2H", "quadrupole_coupling_size_MHz": 0.214, "highest_NQR_line_MHz": 0.168}, "H4": {"Vzz_1e21_V_per_m2": 3.68, "asymmetry": 0.09, "isotope": "2H", "quadrupole_coupling_size_MHz": 0.254, "highest_NQR_line_MHz": 0.196}, "H5": {"Vzz_1e21_V_per_m2": 3.42, "asymmetry": 0.11, "isotope": "2H", "quadrupole_coupling_size_MHz": 0.236, "highest_NQR_line_MHz": 0.184}, "H6": {"Vzz_1e21_V_per_m2": 3.02, "asymmetry": 0.1, "isotope": "2H", "quadrupole_coupling_size_MHz": 0.209, "highest_NQR_line_MHz": 0.162}, "H7": {"Vzz_1e21_V_per_m2": 2.8, "asymmetry": 0.06, "isotope": "2H", "quadrupole_coupling_size_MHz": 0.194, "highest_NQR_line_MHz": 0.148}, "H8": {"Vzz_1e21_V_per_m2": 2.67, "asymmetry": 0.08, "isotope": "2H", "quadrupole_coupling_size_MHz": 0.185, "highest_NQR_line_MHz": 0.142}, "H9": {"Vzz_1e21_V_per_m2": 3.32, "asymmetry": 0.13, "isotope": "2H", "quadrupole_coupling_size_MHz": 0.229, "highest_NQR_line_MHz": 0.18}, "H10": {"Vzz_1e21_V_per_m2": 2.87, "asymmetry": 0.05, "isotope": "2H", "quadrupole_coupling_size_MHz": 0.199, "highest_NQR_line_MHz": 0.151}, "H11": {"Vzz_1e21_V_per_m2": 3.79, "asymmetry": 0.1, "isotope": "2H", "quadrupole_coupling_size_MHz": 0.262, "highest_NQR_line_MHz": 0.203}, "H12": {"Vzz_1e21_V_per_m2": 2.66, "asymmetry": 0.09, "isotope": "2H", "quadrupole_coupling_size_MHz": 0.184, "highest_NQR_line_MHz": 0.142}, "H13": {"Vzz_1e21_V_per_m2": 3.24, "asymmetry": 0.14, "isotope": "2H", "quadrupole_coupling_size_MHz": 0.224, "highest_NQR_line_MHz": 0.176}, "H14": {"Vzz_1e21_V_per_m2": 2.76, "asymmetry": 0.06, "isotope": "2H", "quadrupole_coupling_size_MHz": 0.191, "highest_NQR_line_MHz": 0.146}, "Cd1": {"Vzz_1e21_V_per_m2": 6.32, "asymmetry": 0.43}, "Cd2": {"Vzz_1e21_V_per_m2": 3.85, "asymmetry": 0.46}, "C1": {"Vzz_1e21_V_per_m2": 3.75, "asymmetry": 0.38}, "C2": {"Vzz_1e21_V_per_m2": 2.41, "asymmetry": 0.44}, "C3": {"Vzz_1e21_V_per_m2": 2.89, "asymmetry": 0.09}, "C4": {"Vzz_1e21_V_per_m2": 3.94, "asymmetry": 0.3}, "C5": {"Vzz_1e21_V_per_m2": 2.92, "asymmetry": 0.01}, "C6": {"Vzz_1e21_V_per_m2": 2.95, "asymmetry": 0.23}, "C7": {"Vzz_1e21_V_per_m2": -2.89, "asymmetry": 0.42}, "C8": {"Vzz_1e21_V_per_m2": 3.83, "asymmetry": 0.42}, "C9": {"Vzz_1e21_V_per_m2": 2.16, "asymmetry": 0.61}, "C10": {"Vzz_1e21_V_per_m2": 2.79, "asymmetry": 0.12}, "O1": {"Vzz_1e21_V_per_m2": -10.7, "asymmetry": 0.89, "isotope": "17O", "quadrupole_coupling_size_MHz": 6.59, "highest_NQR_line_MHz": 1.78}, "O2": {"Vzz_1e21_V_per_m2": -12.5, "asymmetry": 0.88, "isotope": "17O", "quadrupole_coupling_size_MHz": 7.75, "highest_NQR_line_MHz": 2.09}, "O3": {"Vzz_1e21_V_per_m2": -10.3, "asymmetry": 0.89, "isotope": "17O", "quadrupole_coupling_size_MHz": 6.36, "highest_NQR_line_MHz": 1.72}, "O4": {"Vzz_1e21_V_per_m2": -12.5, "asymmetry": 0.77, "isotope": "17O", "quadrupole_coupling_size_MHz": 7.72, "highest_NQR_line_MHz": 2.12}, "O5": {"Vzz_1e21_V_per_m2": -14.0, "asymmetry": 0.57, "isotope": "17O", "quadrupole_coupling_size_MHz": 8.69, "highest_NQR_line_MHz": 2.47}, "O6": {"Vzz_1e21_V_per_m2": 9.78, "asymmetry": 0.81, "isotope": "17O", "quadrupole_coupling_size_MHz": 6.05, "highest_NQR_line_MHz": 1.65}, "O7": {"Vzz_1e21_V_per_m2": -13.1, "asymmetry": 0.82, "isotope": "17O", "quadrupole_coupling_size_MHz": 8.1, "highest_NQR_line_MHz": 2.21}, "O8": {"Vzz_1e21_V_per_m2": -10.5, "asymmetry": 0.97, "isotope": "17O", "quadrupole_coupling_size_MHz": 6.47, "highest_NQR_line_MHz": 1.72}, "O9": {"Vzz_1e21_V_per_m2": -11.3, "asymmetry": 0.5, "isotope": "17O", "quadrupole_coupling_size_MHz": 6.99, "highest_NQR_line_MHz": 2.01}, "O10": {"Vzz_1e21_V_per_m2": -11.4, "asymmetry": 0.67, "isotope": "17O", "quadrupole_coupling_size_MHz": 7.04, "highest_NQR_line_MHz": 1.97}}}, "ground_state": {"method": "r²SCAN+rVV10", "program": "dft", "energy_above_hull_meV_per_atom": 108, "magnetic_order": "none"}, "notes_on_the_results": {"notes": ["By Löwdin's projections, N's p orbital along the axis of Vzz holds 1.67 electrons, and the two across it 1.22 each on average. These counts move charge from anions to cations, so they compare only between sites with like neighbours, and to about 0.03 electron. In our tests such counts followed large changes of a gradient, but not always those of about 10%.", "Where the asymmetry is near 1, Vzz's sign and axis say little."]}, "run_times": {"this_property": ["r²SCAN+rVV10 single point with electric field gradients (73 atoms, 60 k-points): 32 s on 16 vCPUs (AMD EPYC).", "r²SCAN+rVV10 single point (73 atoms, 60 k-points): 56 s on 16 vCPUs (AMD EPYC).", "Together these used 23 vCPU-minutes."]}}